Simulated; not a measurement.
{"formula": "TeI4", "space_group": "I4_1/amd", "property": "relaxed structure and ground state", "method": {"name": "r²SCAN-L", "program": "VASP 6.6.1", "in_general": "The crystal is relaxed with density functional theory in VASP, a plane-wave PAW code, using r²SCAN-L, a meta-GGA functional that takes the density's Laplacian in place of the orbitals' kinetic energy, with spin. DFT starts from a learned potential's guess (PET-MAD or PET-OMat) where that lies near the starting structure, and from the starting structure too where the guess goes far. A few collinear magnetic orders are tried wherever a moment survives, and the relaxation keeps the starting symmetry unless such an order lowers it. All this is at 0 K, for perfectly ordered crystals, without zero-point energy, spin–orbit coupling, a Hubbard U or long-range dispersion forces. VASP gives the energies, forces and stresses, and our own optimiser moves the atoms and the cell, with the stress corrected for the finite cutoff. With moments it converges badly in VASP at these settings. In our tests on 16 small magnets a tenth of its runs failed, and only four crystals had a result after four or more hours on 16 CPUs. Four elements that it doesn't take here converged in it to energies that seem too low by over 0.1 eV per atom, and a compound could do the same.", "caveats": ["Spin–orbit coupling, which is left out, may narrow this gap. In our tests on 207 iodides, pooled over methods from PBE and r²SCAN to hybrids and G₀W₀, it took 0.2 eV off the gap in the median, and up to 0.5.", "In our tests this functional took one or more elements, which it isn't run on, to energies that seem too low by over 0.1 eV per atom. A compound could do the same."]}, "values": {"volume_Å3_per_atom": 45.4, "density_g_per_cm3": 4.65, "formation_energy_eV_per_atom": -0.122, "band_gap_eV": 1.78, "least_direct_gap_eV": 1.81, "magnetic_order": "none"}, "structure": {"origin_choice": 2, "cell": {"a": 17.34, "c": 12.08}, "sites": [["Te", "16h", 0, 0.1119, 0.23], ["I", "16h", 0, 0.123, 0.5019], ["I", "16h", 0, 0.1266, 0.001], ["I", "32i", 0.12, 0.0049, 0.24]], "relaxed_in": "r²SCAN-L", "starting_structure": "a calculated one from the Materials Project", "before_relaxation": {"space_group": "I4_1/amd", "origin_choice": 2, "cell": {"a": 17.337, "c": 12.095}, "sites": [["Te", "16h", 0, 0.1116, 0.23], ["I", "16h", 0, 0.124, 0.5014], ["I", "16h", 0, 0.1259, 0.0015], ["I", "32i", 0.1201, 0.0045, 0.2399]]}}, "notes_on_the_results": {"notes": ["Relaxed TeI₄: space group I4_1/amd, 40 atoms in the primitive cell, 45.40 Å³ per atom, 4.65 g/cm³", "Neighbours: Te has 6 I (3 at 2.78 to 2.79 and 3 at 3.26 to 3.29 Å). I1 has 3 Te (2 at 3.26 and 1 at 3.29 Å). I2 has 1 Te at 2.78 Å. I3 has 1 Te at 2.79 Å.", "The strongest bonds, judged by their lengths, form separate Te₄I₁₆ groups, and the shortest contact between those is I–I at 4.24 Å.", "Formation energy: −0.122 eV per atom, from trigonal Te (space group P3_121) and solid I₂ (space group Cmce).", "Magnetism: no moments survive from a start with parallel spins.", "Band gap (r²SCAN-L): 1.78 eV, indirect, from the zone-boundary point k = (0.5, 0, 0.5) to a point near k = (0, 0, 0.53). At their nearest, the two edges' k-points lie 0.18 Å⁻¹ apart. The least direct gap is 1.81 eV, at a point near k = (0.31, 0, 0.49). Spin–orbit coupling, which is left out, may narrow this gap. In our tests on 207 iodides, pooled over methods from PBE and r²SCAN to hybrids and G₀W₀, it took 0.2 eV off the gap in the median, and up to 0.5. Here k is in the reciprocal axes of the conventional cell."]}, "run_times": {"this_calculation": ["The learned potential PET-MAD, first guess at the structure, which DFT may not use (40 atoms): 12 s on 4 vCPUs (AMD EPYC).", "VASP, r²SCAN-L single point (40 atoms, 4 k-points, spin-polarised, light settings): 15 min on 16 vCPUs (Intel Xeon).", "The learned potential PET-OMat, finite-difference Hessian to precondition DFT's relaxation, 2 runs (40 atoms): 9 to 11 s each on 4 vCPUs (AMD EPYC).", "VASP, r²SCAN-L relaxation (40 atoms, 4 k-points, 3 steps): 26 min on 16 vCPUs (Intel Xeon).", "VASP, r²SCAN-L relaxation (40 atoms, 3×3×3 k-mesh, 3 steps): 20 min on 32 vCPUs (AMD EPYC).", "VASP, r²SCAN-L single point with band energies (40 atoms, 2×2×2 k-mesh, bands at 151 k-points): 95 min on 16 vCPUs (Intel Xeon).", "Together these used 47 vCPU-hours."]}}